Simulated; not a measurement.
{"formula": "BaSrSiSe4", "space_group": "P2_1/m", "property": "quasiparticle band gap", "method": {"name": "G₀W₀ from r²SCAN, without phonons or spin–orbit coupling, but for the values that name the coupling", "program": "dft", "known_error": "In our tests on 44 semiconductors without heavy atoms, none an oxide, G₀W₀ from r²SCAN missed the measured band gap by 0.15 eV on average, and was more often too wide."}, "notes": ["For the gap with spin–orbit coupling, each band edge is moved as the coupling moves it in r²SCAN.", "Excitons absorb light below this gap: by some tens of meV in a covalent semiconductor, by up to several tenths of an eV in an oxide, and by 1 to 4 eV where molecular ions or separate groups, such as NO₂⁻ or VO₄³⁻, hold them.", "The DFT code gives the quasiparticle levels, and our own scripts extrapolate them in plane waves and k-points and interpolate them onto a denser mesh of k-points.", "Coordinates of k are in the reciprocal axes of the conventional cell."], "caution": "Some of these results are doubtful; see the notes after them.", "values": {"band_gap_eV": 3.94, "gap_type": "indirect", "valence_top_at": "Γ", "conduction_bottom_at": "zone-boundary point k = (0.5, 0, 0)", "least_direct_gap_eV": 4.08, "least_direct_gap_at": "zone-boundary point k = (0.5, 0, 0)", "numerical_error_eV": 0.07, "quasiparticle_weight_at_valence_top": 0.79, "quasiparticle_weight_at_conduction_bottom": 0.82, "gap_between_the_same_states_in_r²SCAN_eV": 2.73, "gap_between_the_same_states_with_bare_exchange_eV": 8.9, "band_gap_with_spin_orbit_eV": 3.9, "least_direct_gap_with_spin_orbit_eV": 4.07}, "structure": {"cell": {"a": 6.903, "b": 6.992, "c": 8.829, "beta": 108.43}, "sites": [["Ba", "2e", 0.2241, 0.25, 0.4274], ["Sr", "2e", 0.2742, 0.25, 0.9484], ["Si", "2e", 0.7114, 0.25, 0.8029], ["Se", "2e", 0.8896, 0.25, 0.0659], ["Se", "2e", 0.9048, 0.25, 0.6362], ["Se", "4f", 0.5025, 0.0041, 0.2525]], "relaxed_in": "r²SCAN+rVV10", "starting_structure": "a calculated one from the Alexandria database"}, "ground_state": {"method": "r²SCAN+rVV10", "program": "dft", "energy_above_hull_meV_per_atom": 0, "band_gap_eV": 2.69, "magnetic_order": "none"}, "notes_on_the_results": {"notes": ["Those differ slightly, which adds to the error of any difference between the runs, and can by itself fail a check.", "G₀W₀ starts from r²SCAN without rVV10, whose gap on this structure is 2.73 eV.", "On 16 k-points, with the screening and the empty bands cut off at 100 eV, G₀W₀'s gap is an unconverged 3.64 eV. Extrapolating the mesh, from 8 and 16 points, changes that by +0.02 eV. Extrapolating the basis, by runs with harder PAW files and cutoffs of up to 260 eV on a coarser mesh, and by a remainder that is fitted to higher cutoffs in small cells, changes it by +0.29 eV. The numerical error is about ±0.07 eV, mostly from the basis."]}, "run_times": {"this_property": ["G₀W₀@r²SCAN quasiparticle energies with their ground state, 2 runs (14 atoms, 1,006 bands, 100 eV screening cutoff): 29 s (8 k-points) and 56 s (16 k-points) on 16 vCPUs (Intel Xeon).", "G₀W₀@r²SCAN quasiparticle energies with their ground state (14 atoms, 2 k-points, 1,006 bands, 100 eV screening cutoff): 21 s on 4 vCPUs (AMD EPYC).", "G₀W₀@r²SCAN quasiparticle energies with their ground state (14 atoms, 2 k-points, 1,076 bands, 105 eV screening cutoff): 9.4 min on 4 vCPUs (AMD EPYC).", "G₀W₀@r²SCAN quasiparticle energies with their ground state (14 atoms, 2 k-points, 2,034 bands, 165 eV screening cutoff): 4.6 min on 16 vCPUs (Intel Xeon).", "G₀W₀@r²SCAN quasiparticle energies with their ground state (14 atoms, 2 k-points, 3,937 bands, 260 eV screening cutoff): 16 min on 60 vCPUs (Intel Xeon).", "r²SCAN+rVV10 single point with band energies (14 atoms, 24 k-points, bands at 4 k-points): 10 s on 4 vCPUs (AMD EPYC).", "r²SCAN single point, 2 runs (14 atoms): 11 s (24 k-points) and 23 s (96 k-points) on 4 vCPUs (AMD EPYC).", "r²SCAN single point with band energies, 2 runs (14 atoms, 24 k-points): 10 s (bands at 44 k-points) and 12 s (bands at 76 k-points) on 16 vCPUs (AMD EPYC).", "r²SCAN single point with band energies (14 atoms, 24 k-points, bands at 19 k-points): 18 s on 4 vCPUs (AMD EPYC).", "r²SCAN+SOC single point with band energies (14 atoms, 24 k-points, with a search for the band edges over many further k-points): 12 s on 16 vCPUs (AMD EPYC).", "Together these used 18 vCPU-hours."]}}